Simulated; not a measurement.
{"formula": "Mg14CrAl", "space_group": "P-6m2", "property": "electric field gradients and quadrupole couplings", "method": {"name": "r²SCAN", "program": "dft", "known_error": "In our tests on 74 crystals, none a known magnet or with a U, 83 quadrupole couplings lay typically 10% from the measured ones, but small ones can be far off, and in four salts with nearly degenerate d orbitals Fe's Mössbauer splittings were mostly 1.6 to 3 times too large."}, "notes": ["The gradients are for atoms at rest. Vzz is the tensor's principal value of largest size. A coupling is the size of eQVzz/h, for the isotope's tabulated quadrupole moment Q (Stone, IAEA, INDC(NDS)-0833, 2021). A site's number counts its element's sites in the structure's order.", "The remaining notes are on the crystal's structure and ground state.", "r²SCAN puts the magnetic metals Cr, Fe and Co too low in energy beside many of their compounds, so one that has been made can seem unstable, most of all where that element is among its competing phases.", "r²SCAN can give a metal moments that are too large, or that the real one lacks, and can choose the wrong order."], "caution": "Some of these results are doubtful; see the notes after them.", "values": {"sites": {"Mg1": {"Vzz_1e21_V_per_m2": 0.02}, "Mg2": {"Vzz_1e21_V_per_m2": -0.47, "asymmetry": 0.6, "isotope": "25Mg", "quadrupole_coupling_size_MHz": 2.28, "highest_NQR_line_MHz": 0.645}, "Mg3": {"Vzz_1e21_V_per_m2": null}, "Mg4": {"Vzz_1e21_V_per_m2": -0.28, "asymmetry": 0.32, "isotope": "25Mg", "quadrupole_coupling_size_MHz": 1.35, "highest_NQR_line_MHz": 0.397}, "Cr": {"Vzz_1e21_V_per_m2": null}, "Al": {"Vzz_1e21_V_per_m2": -0.09, "asymmetry": 0.06, "Vzz_axis": "along c", "isotope": "27Al", "quadrupole_coupling_size_MHz": 0.335, "highest_NQR_line_MHz": 0.1}}}, "structure": {"cell": {"a": 6.272, "c": 10.107}, "sites": [["Mg", "2g", 0, 0, 0.2498], ["Mg", "3j", 0.833, 0.167, 0], ["Mg", "3k", 0.834, 0.166, 0.5], ["Mg", "6n", 0.4967, 0.5033, 0.25], ["Cr", "1c", "1/3", "2/3", 0], ["Al", "1d", "1/3", "2/3", 0.5]], "relaxed_in": "r²SCAN", "starting_structure": "a calculated one from the Alexandria database"}, "ground_state": {"method": "r²SCAN", "program": "dft", "energy_above_hull_meV_per_atom": 69, "magnetic_order": "antiferromagnetic"}, "notes_on_the_results": {"notes": ["In 10²¹ V/m², Vzz comes out as +0.2 (asymmetry 0.13) at Mg3 and −0.18 (asymmetry 0.37) at Cr. That isn't given as a value, since it changes much with the k-points.", "At Al, a coarser mesh of k-points changes the gradient by 33%.", "By Löwdin's projections, Al's p orbital along the axis of Vzz holds 1.23 electrons, and the two across it 1.20 each on average. These counts move charge from anions to cations, so they compare only between sites with like neighbours, and to about 0.03 electron. In our tests an imbalance of under 0.2 electron followed the gradient poorly.", "At Mg1, Mg2 and Mg4, a coarser mesh of k-points may change the gradient by up to a quarter, or by 0.04 × 10²¹ V/m² where it is small.", "At Mg1 the asymmetry comes out as 0.29, and 25Mg's coupling and highest NQR line as 0.105 and 0.031 MHz. Only Vzz is given as a value, and it shows only that the gradient is near zero, since in a metal so small a one may be mostly the k-mesh's noise.", "The gradients are those of the magnetic state, whose order, uneven filling of the orbitals or slight distortion can give a site a gradient or an asymmetry that the structure's symmetry forbids. Where it makes a site's atoms differ, the largest is given. Vzz runs from +0.17 to +0.20 at Mg3. An NQR line leaves out the hyperfine field of that order, which would split it.", "The remaining notes are on the crystal's structure and ground state.", "A non-collinear magnetic order, of which none was calculated, is likely to be lower.", "In its magnetic order, a distortion strains the crystal by up to 0.2%, which is averaged out in the structure that is given."]}, "run_times": {"this_property": ["r²SCAN single point with electric field gradients, 2 runs (32 atoms, spin-polarised): 3.4 min (160 k-points) and 4.0 min (90 k-points) on 16 vCPUs (Intel Xeon).", "r²SCAN single point (32 atoms, 320 k-points, spin-polarised): 7.7 min on 16 vCPUs (Intel Xeon).", "Together these used 4.0 vCPU-hours."]}}